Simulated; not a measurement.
{"formula": "AgAuZn3", "space_group": "Pnma", "property": "electric field gradients and quadrupole couplings", "method": {"name": "r²SCAN", "program": "dft", "known_error": "These runs use's own PAW data, which differ from the ground state's."}, "notes": ["The gradients are for atoms at rest. Vzz is the tensor's principal value of largest size. A coupling is the size of eQVzz/h, for the isotope's tabulated quadrupole moment Q (Stone, IAEA, INDC(NDS)-0833, 2021). A site's number counts its element's sites in the structure's order.", "Spin–orbit coupling is left out, which can move the gradients at and beside Au. In our tests it moved some heavy elements' by next to nothing, and Bi's in Bi₂Se₃ by over half."], "caution": "Some of these results are doubtful; see the notes after them.", "values": {"sites": {"Ag": {"Vzz_1e21_V_per_m2": -2.32, "asymmetry": 0.97}, "Au": {"Vzz_1e21_V_per_m2": 5.53, "asymmetry": 0.72, "Vzz_axis": "along b", "isotope": "197Au", "quadrupole_coupling_size_MHz": 73.1, "highest_NQR_line_MHz": 39.6}, "Zn1": {"Vzz_1e21_V_per_m2": -2.66, "asymmetry": 0.96, "isotope": "67Zn", "quadrupole_coupling_size_MHz": 7.85, "highest_NQR_line_MHz": 2.09}, "Zn2": {"Vzz_1e21_V_per_m2": -5.2, "asymmetry": 0.3, "isotope": "67Zn", "quadrupole_coupling_size_MHz": 15.3, "highest_NQR_line_MHz": 4.52}, "Zn3": {"Vzz_1e21_V_per_m2": -2.61, "asymmetry": 0.28, "isotope": "67Zn", "quadrupole_coupling_size_MHz": 7.69, "highest_NQR_line_MHz": 2.27}}}, "structure": {"cell": {"a": 8.911, "b": 2.89, "c": 12.217}, "sites": [["Ag", "4c", 0.1393, 0.25, 0.0306], ["Au", "4c", 0.1134, 0.25, 0.6451], ["Zn", "4c", 0.1183, 0.25, 0.4317], ["Zn", "4c", 0.3729, 0.25, 0.7348], ["Zn", "4c", 0.3782, 0.25, 0.3353]], "relaxed_in": "r²SCAN", "starting_structure": "a calculated one from the Alexandria database"}, "ground_state": {"method": "r²SCAN", "program": "dft", "energy_above_hull_meV_per_atom": 58, "magnetic_order": "none"}, "notes_on_the_results": {"notes": ["By Löwdin's projections in the DFT code, Au's d orbitals hold 9.78 electrons, and dxy + dx²−y² − (dxz + dyz)/2 − dz² is −0.03, with z along the axis of Vzz. These counts move charge from anions to cations, so they compare only between sites with like neighbours, and to about 0.03 electron. A positive imbalance makes Vzz more positive, but uneven p orbitals, which aren't counted, often outweigh it.", "The gradient at Au is less sure than the known error says. Those of linear gold(I) were 11 to 38% too small, and those of square-planar gold(III) up to 1.9 mm/s off, most of all where the measured one is near zero.", "At Ag, Zn1, Zn2 and Zn3, a coarser mesh of k-points may change the gradient by up to a quarter, or by 0.04 × 10²¹ V/m² where it is small.", "Where the asymmetry is near 1, Vzz's sign and axis say little."]}, "run_times": {"this_property": ["r²SCAN single point with electric field gradients (20 atoms, 600 k-points): 2.6 min on 4 vCPUs (Intel Xeon).", "r²SCAN single point with electric field gradients on a coarser k-mesh as a check (20 atoms, 288 k-points): 64 s on 4 vCPUs (Intel Xeon).", "r²SCAN single point (20 atoms, 288 k-points): 57 s on 16 vCPUs (Intel Xeon).", "Together these used 30 vCPU-minutes."]}}